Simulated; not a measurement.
{"formula": "Lu5Ru2O12", "space_group": "C2/m", "property": "band gap and magnetic moments under pressure", "method": {"name": "r²SCAN, from cells of slightly less and more volume with the shape and atoms relaxed, at 0 K", "program": "dft", "known_error": "In our tests of r²SCAN on nine mostly stiff crystals without moments, the gap's dE/d ln V was on average 1.0 eV from the measured one and its dE/dP 7 meV per GPa, though a soft crystal's error per GPa can be many times that, and those tests say nothing of a magnet's slopes."}, "notes": ["The remaining notes are on the crystal's structure and ground state.", "r²SCAN can choose the wrong magnetic order, or give one to a crystal that really has none."], "caution": "Some of these results are doubtful; see the notes after them.", "structure": {"cell": {"a": 12.175, "b": 5.56, "c": 7.276, "beta": 107.69}, "sites": [["Lu", "2a", 0, 0, 0], ["Lu", "4i", 0.3015, 0, 0.1411], ["Lu", "4i", 0.3128, 0, 0.6732], ["Ru", "4h", 0, 0.2207, 0.5], ["O", "4i", 0.0018, 0, 0.2952], ["O", "4i", 0.4988, 0, 0.3203], ["O", "8j", 0.1524, 0.252, 0.072], ["O", "8j", 0.1669, 0.2515, 0.5865]], "relaxed_in": "r²SCAN", "starting_structure": "a guess, made by putting other elements into another crystal's structure, and relaxing or resizing it with learned potentials"}, "values": {"gap_slope_with_pressure_meV_per_GPa": 1.5, "gap_slope_with_log_volume_eV": -0.27, "least_direct_gap_slope_with_log_volume_eV": -0.29, "log_moment_slope_with_log_volume": 0.26, "hydrostatic_bulk_modulus_GPa": 183}, "ground_state": {"method": "r²SCAN", "program": "dft", "energy_above_hull_meV_per_atom": 0, "band_gap_eV": 0.39, "magnetic_order": "antiferromagnetic"}, "notes_on_the_results": {"notes": ["With 1% less and more volume (steps of 0.01 in ln V), and the shape and atoms relaxed, in the same magnetic order, the pressure changes by +1.87 and −1.79 GPa, which is a bulk modulus of 183 GPa. Each 1% of volume changes a by 0.29%, b by 0.34% and c by 0.35%, and the angles too.", "The r²SCAN gap changes by +3 meV when squeezed and by −3 meV when stretched, so dE/d ln V is −0.27 eV and dE/dP is 1.5 meV per GPa.", "The least direct gap changes by +3 meV when squeezed and by −3 meV when stretched, so its dE/d ln V is −0.29 eV and its dE/dP is 1.6 meV per GPa.", "The integral of the spin density's size, which is 0.16 μB per atom, changes by −0.27% when squeezed and by +0.26% when stretched, so d ln m/d ln V is 0.26.", "A slope of under 1 eV in the volume is within the method's error, so even its sign is unsure.", "The remaining notes are on the crystal's structure and ground state.", "Without a U, the gap in r²SCAN of a compound with moments on an open d shell can be several times too narrow.", "The ground state leaves out spin–orbit coupling, which is strong on Ru, and can change or remove the moments, and with them the order and any gap."]}, "run_times": {"this_property": ["r²SCAN relaxation in a fixed cell, 9 runs (38 atoms, 90 k-points, spin-polarised): from 91 s (3 steps) to 3.1 min (6 steps) on 16 vCPUs (AMD EPYC), summing to 19 min.", "r²SCAN single point with band energies, 3 runs (38 atoms, 90 k-points, bands at 42 k-points, spin-polarised): 61 to 68 s each on 16 vCPUs (AMD EPYC), summing to 3.2 min.", "Together these used 5.9 vCPU-hours."]}}